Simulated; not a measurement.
{"formula": "VCo2Rh", "space_group": "P4/mmm", "property": "electric field gradients and quadrupole couplings", "method": {"name": "r²SCAN", "program": "dft", "known_error": "In our tests on 74 crystals, none a known magnet or with a U, 83 quadrupole couplings lay typically 10% from the measured ones, but small ones can be far off, and in four salts with nearly degenerate d orbitals Fe's Mössbauer splittings were mostly 1.6 to 3 times too large."}, "notes": ["The gradients are for atoms at rest. Vzz is the tensor's principal value of largest size. A coupling is the size of eQVzz/h, for the isotope's tabulated quadrupole moment Q (Stone, IAEA, INDC(NDS)-0833, 2021).", "The gradients are those of the magnetic state, whose order, uneven filling of the orbitals or slight distortion can give a site a gradient or an asymmetry that the structure's symmetry forbids. Where it makes a site's atoms differ, the largest is given. An NQR line leaves out the hyperfine field of that order, which would split it.", "The remaining notes are on the crystal's structure and ground state.", "r²SCAN puts the magnetic metals Cr, Fe and Co too low in energy beside many of their compounds, so one that has been made can seem unstable, most of all where that element is among its competing phases.", "r²SCAN can give a metal moments that are too large, or that the real one lacks, and can choose the wrong order."], "caution": "Some of these results are doubtful; see the notes after them.", "values": {"sites": {"V": {"Vzz_1e21_V_per_m2": 0.65, "asymmetry": 0.0, "Vzz_axis": "along c", "isotope": "51V", "quadrupole_coupling_size_MHz": 0.821, "highest_NQR_line_MHz": 0.176}, "Co": {"Vzz_1e21_V_per_m2": 4.0, "asymmetry": 0.02, "isotope": "59Co", "quadrupole_coupling_size_MHz": 40.6, "highest_NQR_line_MHz": 8.7}, "Rh": {"Vzz_1e21_V_per_m2": -7.14, "asymmetry": 0.0}}}, "structure": {"cell": {"a": 3.582, "c": 3.757}, "sites": [["V", "1a", 0, 0, 0], ["Co", "2e", 0, 0.5, 0.5], ["Rh", "1c", 0.5, 0.5, 0]], "relaxed_in": "r²SCAN", "starting_structure": "a calculated one from the Alexandria database"}, "ground_state": {"method": "r²SCAN", "program": "dft", "energy_above_hull_meV_per_atom": 43, "magnetic_order": "ferrimagnetic"}, "notes_on_the_results": {"notes": ["By Löwdin's projections, V's d orbitals hold 3.88 electrons, and dxy + dx²−y² − (dxz + dyz)/2 − dz² is +0.01, with z along the axis of Vzz. These counts move charge from anions to cations, so they compare only between sites with like neighbours, and to about 0.03 electron. A positive imbalance makes Vzz more positive, but uneven p orbitals, which aren't counted, often outweigh it.", "At Co and Rh, a coarser mesh of k-points may change the gradient by up to a quarter, or by 0.04 × 10²¹ V/m² where it is small."]}, "run_times": {"this_property": ["r²SCAN single point with electric field gradients, 2 runs (4 atoms, spin-polarised): 48 s (7,680 k-points) and 77 s (20,328 k-points) on 16 vCPUs (AMD EPYC).", "r²SCAN single point (4 atoms, 4,056 k-points, spin-polarised): 90 s on 4 vCPUs (AMD EPYC).", "Together these used 39 vCPU-minutes."]}}